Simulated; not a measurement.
{"fragment": "Ru(CH3NC(CH3)NCH2)(Me-amd)(CO)2", "formula": "RuC10H17N4O2", "covered_by": "Si*, 20 in the cell, or 12.6 a nm²", "abbreviations": {"Me-amd": "N,N'-dimethylacetamidinate, C4H9N2"}, "face": "Ru(0001)", "about": "Part of a network of reactions for the thermal atomic layer deposition of Ru on itself. The slab was cut from the crystal at rev-vdW-DF2's lattice (a = 2.711, c = 4.276 Å), and is 6.4 Å thick, with its lowest 50% of atoms held. In rev-vdW-DF2's tests of this slab with Cl, CO and an adatom, a finer k-mesh than the energies' moved an energy of adsorption by up to 0.01 eV (0.5%), a wider cell (where the site was the same) by 0.01 eV (0.6%), and more held layers by 0.07 eV (3.3%), where the percentages are of those energies' mean size.", "method": "Plane-wave PAW DFT in our DFT code. rev-vdW-DF2 made the structures and vibrations, from starts that learned potentials proposed, and r²SCAN+rVV10, optB88-vdW and RPBE are single points on those structures. optB88-vdW is close kin to rev-vdW-DF2, so their agreement shows little. RPBE has no dispersion, so it binds large fragments too weakly, to the slab and to each other. A star marks what is adsorbed. Energies are electronic, with no zero-point energy unless they say so. PET-MAD ran with D3 dispersion. The slab is Ru100, with its lowest 50 atoms held, in a cell of 1.59 nm² by 27.5 Å, with a dipole correction. Its k-mesh is 2×2 shifted for structures and 3×3 shifted for energies, which are extrapolated from a Gaussian smearing of 0.2 eV. Each energy had a search for lower electronic states. rev-vdW-DF2's also tested for a magnet, and the other methods have spin only where it found one. In a bond or a structure the slab's atoms are marked (s) and the layer's (l), and z is from the slab's highest atom under the layer alone. Atoms count as bonded within 1.22 times the sum of their covalent radii plus 0.1 Å, and hollows of different stacking aren't told apart. Wavenumbers are with the slab held still, so by the reduced mass the stretch of a bond to one of its atoms is too low, by up to about half where that atom is much the lighter. The layer is held still too, so the stretch of a heavy atom's bond to one of its light atoms can be several times too low. The layer serves as the surface. Its atoms stay near their places in the lowest arrangement found in which all touch the slab, and none of the slab's moves by over about 1.8 Å. Each energy is taken against that layer alone. Whatever the equation names is added to the whole layer. Whether such a layer would form, or last at a process's temperature, isn't tested here.", "the_layer_alone_in_rev-vdW-DF2": {"copies_by_their_bonds": {"Si to 3 Ru": 17, "Si to 2 Ru": 3}, "contacts_of_bonding_length_between_copies": {"Si–Si": 27}}, "known_errors": ["Against 9 binding energies of H, O and small molecules on Ru, Rh and Ir, derived from measurements, the mean absolute error was 0.33 eV (29% of the mean size) in rev-vdW-DF2, 0.49 (43%) in r²SCAN+rVV10, 0.33 (29%) in optB88-vdW and 0.29 (25%) in RPBE. In rev-vdW-DF2, all of them were too strong. RPBE's error is mostly that of NH₃ and two alkanes, which it binds too weakly or not at all. In rev-vdW-DF2, 7 differences between them of over 0.2 eV (0.61 on average) were 25% off, and 100% had the right sign. So rev-vdW-DF2 missed our pass mark (0.2 eV and 25%, with differences under 50% off and 85% right in sign). Trends between faces are barely tested. No measured case had a halogen, a precursor or a large ligand, or was on Mo or a compound.", "In all 26 whole reactions that were checked against tabulated enthalpies (of metal halides, carbonyls and RuO₄), all four methods put the way from the gaseous precursor to the film too far uphill, by a mean 1.6 to 1.9 eV a molecule (47% to 57% of the mean size). Their spread doesn't show this error, and how it's shared among the steps is unknown.", "That check is of clean faces. Among spectators only two values were checked, water's binding among O on Ru and CO's barrier to burning among O on Rh (with 0.44 of a layer, against the measured 0.5), and the mean absolute error was 0.18 eV (20% of the mean size) in rev-vdW-DF2, 0.33 (37%) in r²SCAN+rVV10, 0.18 (21%) in optB88-vdW and 0.27 (30%) in RPBE. These are too few for a pass.", "A lower arrangement may exist. A fragment that is no step's reactant has seldom had such a start.", "Of 161 random states and tops on covered faces, a search twice as long from another seed found one lower by over 0.1 eV for 29 (18%), by 1.12 eV at most, and only a higher one for 25. It found one for 1 of the 2 that had none.", "In 14 random cases with no spin in the narrower cells, VASP's r²SCAN+rVV10 gave the saddles' heights over their two ends within 0.008 eV of this program's on average (1.0% of their mean size), and 0.04 eV at worst."], "search": "The learned potential PET-MAD relaxed 112 starts, and then 96 changes to the lowest. Another learned potential relaxed the lowest again, with more starts. DFT relaxed 4 of the proposed structures.", "reaction": "Ru(solid) + 10 CH4(g) + 4 NH3(g) + 2 H2O(g) → Ru(CH3NC(CH3)NCH2)(Me-amd)(CO)2* + 19.5 H2(g)", "its_energy_eV": {"covered": {"rev-vdW-DF2": 10.23, "r²SCAN+rVV10": 11.43, "optB88-vdW": 9.98, "RPBE": 15.64, "range": "5.66 eV, 48% of their mean size (1.45 eV without RPBE)", "signs": "agree"}, "clean": {"rev-vdW-DF2": 8.56, "r²SCAN+rVV10": 9.64, "optB88-vdW": 8.22, "RPBE": 14.52}}, "rise_from_the_clean_face_eV": {"rev-vdW-DF2": 1.67, "r²SCAN+rVV10": 1.79, "optB88-vdW": 1.76, "RPBE": 1.12, "range": "0.67 eV, 42% of their mean size (0.12 eV without RPBE)", "signs": "agree"}, "in_rev-vdW-DF2": {"bonded": "Ru to 2 Si; C to 1 Si (×3); N to 1 Si (×3)", "bonded_on_the_clean_face": "Ru to 2 Ru; C to 1 Ru (×2); N to 2 Ru; N to 1 Ru (×3)", "bonds_to_the_slab_Å": {"Ru1–Si(l)": [2.53, 2.68], "C2–Si(l)": [1.96], "N5–Si(l)": [1.82], "C6–Si(l)": [2.02], "N11–Si(l)": [1.81], "N26–Si(l)": [1.8], "C31–Si(l)": [2.2]}, "own_bonds_Å": {"Ru1–N5": 2.17, "C2–N5": 1.48, "N5–C6": 1.5, "C6–C7": 1.52, "C6–N11": 1.49, "N11–C12": 1.48, "Ru1–N20": 2.11, "C16–N20": 1.47, "N20–C21": 1.3, "C21–C22": 1.51, "C21–N26": 1.39, "N26–C27": 1.48, "Ru1–C31": 1.98, "C31–O32": 1.2, "Ru1–C33": 1.91, "C33–O34": 1.16}, "bader_charge_e": -3.18, "bader_charges_e": {"Ru1": 0.68, "C2": -0.33, "N5": -1.31, "C6": 0.03, "C7": 0.02, "N11": -1.36, "C12": 0.31, "C16": 0.31, "N20": -1.1, "C21": 1.01, "C22": 0.01, "N26": -1.41, "C27": 0.3, "C31": 0.58, "O32": -1.12, "C33": 0.9, "O34": -1.12}, "work_function_eV": {"the_layer_alone": 4.98, "with_it": 4.11}, "structure_Å": "Ru1 0.00 0.00 3.55; C2 -1.68 -2.80 3.05; H3 -0.68 -3.20 3.25; H4 -2.32 -3.08 3.90; N5 -1.58 -1.33 2.88; C6 -2.88 -0.59 3.03; C7 -3.65 -0.98 4.28; H8 -4.03 -2.01 4.20; H9 -4.54 -0.34 4.38; H10 -3.04 -0.90 5.20; N11 -2.50 0.85 3.00; C12 -3.02 1.72 4.06; H13 -2.58 2.72 3.93; H14 -4.12 1.84 4.01; H15 -2.74 1.34 5.05; C16 0.25 2.60 4.99; H17 0.10 3.55 4.45; H18 -0.72 2.13 5.16; H19 0.70 2.82 5.97; N20 1.09 1.69 4.20; C21 2.33 2.04 4.02; C22 2.90 3.26 4.71; H23 2.31 4.14 4.43; H24 3.93 3.44 4.39; H25 2.87 3.17 5.80; N26 3.17 1.30 3.19; C27 4.49 1.03 3.80; H28 4.73 -0.03 3.67; H29 5.30 1.64 3.36; H30 4.44 1.22 4.88; C31 1.47 -1.32 3.42; O32 2.20 -1.80 4.24; C33 -0.25 -0.53 5.36; O34 -0.36 -0.83 6.47; Si(l) -0.87 -1.04 1.23; Si(l) 0.38 1.19 1.34; Si(l) -2.23 -3.54 1.32; Si(l) -3.86 -1.11 1.34; Si(l) -2.52 1.47 1.30; Si(l) 3.00 1.30 1.40; Si(l) 1.61 -2.23 1.42"}, "notes": ["Ru(CH3NC(CH3)NCH2)(Me-amd)(CO)2* is bound differently on the clean face (Ru to 2 Ru; C to 1 Ru (×2); N to 2 Ru; N to 1 Ru (×3)), so the two faces' values are of unlike states."], "doubts": ["Some of these results are doubtful; see the notes after them."], "notes_on_the_results": {"doubts": ["Ru(CH3NC(CH3)NCH2)(Me-amd)(CO)2* moves an atom of the slab or the layer by 1.29 Å, so it doesn't simply lie on the face as that was cut.", "In rev-vdW-DF2 1 of 4 starts of Ru(CH3NC(CH3)NCH2)(Me-amd)(CO)2* didn't stay as they were. The lowest of those became Ru(CO)2* + Me-amd* + CH3NC(CH3)NCH2*, 1.10 eV below the given state, which may be short-lived.", "In rev-vdW-DF2 1 of 5 starts of Ru(CH3NC(CH3)NCH2)(Me-amd)(CO)2* on the clean face didn't stay as they were. The lowest of those became Ru(CH3NC(CH3)NCH2)(Me-amd)(CO)* + CO*, 0.16 eV above the given state, which may be short-lived."]}, "run_times": ["a search for a fragment's layers with the learned potential PET-MAD (137 atoms): 3,958 s on 16 vCPUs (AMD EPYC).", "anneals by molecular dynamics, and relaxations with a learned potential, and not DFT (120 atoms): 50 s on one shared H100.", "relaxations with a learned potential, and not DFT, 2 runs (120 to 154 atoms): 1 to 33 s each on one shared H100.", "rev-vdW-DF2 relaxation of a slab in our DFT code, 9 runs (120 to 154 atoms): 165 to 1,827 s each on 16 vCPUs (AMD EPYC, Intel Xeon).", "rev-vdW-DF2 single point on a slab in our DFT code, with a search for lower electronic states, 2 runs (120 atoms): 99 to 1,094 s each on 16 vCPUs (AMD EPYC, Intel Xeon).", "a search for a fragment's poses with the learned potential PET-MAD (154 atoms): 4,435 s on 16 vCPUs (Intel Xeon).", "a run of our DFT code that needed more memory, 2 runs (120 to 154 atoms): 358 to 2,661 s each on 16 vCPUs (AMD EPYC, Intel Xeon).", "rev-vdW-DF2 single point on a slab in our DFT code, with a search for lower electronic states, 2 runs (120 to 154 atoms): 602 to 603 s each on 32 vCPUs (AMD EPYC).", "r²SCAN+rVV10 single point on a slab in our DFT code, with a search for lower electronic states, 2 runs (120 to 154 atoms): 539 to 1,017 s each on 16 vCPUs (AMD EPYC, Intel Xeon).", "optB88-vdW single point on a slab in our DFT code, with a search for lower electronic states, 2 runs (120 to 154 atoms): 244 to 300 s each on 16 vCPUs (Intel Xeon).", "RPBE single point on a slab in our DFT code, with a search for lower electronic states, 2 runs (120 to 154 atoms): 172 to 197 s each on 16 vCPUs (Intel Xeon).", "rev-vdW-DF2 force constants of an adsorbate by finite differences in our DFT code, 6 runs (154 atoms): 1,263 to 4,626 s each on 16 vCPUs (AMD EPYC, Intel Xeon)."]}